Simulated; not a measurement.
{"formula": "BaHo2CuO5", "space_group": "Pnma", "property": "relaxed structure and ground state", "method": {"name": "PBE0", "program": "our DFT code", "in_general": "The crystal is relaxed with density functional theory in our DFT code, a plane-wave PAW code, using PBE0, a hybrid functional with a quarter of exact exchange, with spin. DFT starts from a learned potential's guess (PET-MAD or PET-OMat) where that lies near the starting structure, and from the starting structure too where the guess goes far. A few collinear magnetic orders are tried wherever a moment survives, and the relaxation keeps the starting symmetry unless such an order lowers it. All this is at 0 K, for perfectly ordered crystals, without zero-point energy, spin–orbit coupling, a Hubbard U or long-range dispersion forces. Here r²SCAN relaxes each crystal first and searches its magnetic orders. PBE0 then relaxes it again on a coarser k-mesh, and its energy is corrected to the usual mesh by the change that r²SCAN shows between the two. In HSE06, where we tested it, that leaves an error of about 2 meV per atom in an insulator, and up to 20 in a metal. Where both functionals give a crystal no moments and a gap of over 0.15 eV, and r²SCAN shows that the coarser mesh displaces its structure, that is corrected in the same way.", "caveats": ["Holding 4f in the core can leave false steps in formation energy against La and Lu, which keep it in the valence. We haven't measured them in PBE0. A frozen 4f shell overstates the lanthanides' contraction. In our r²SCAN tests against measured cells, insulators' volumes were typically 2% too large with Pr or Nd and 1 to 2% too small with Dy to Tm, against 0.5% too large with Y, La or Lu.", "Our PAW files hold the 4f electrons of Ho in the core, as those of a trivalent ion, so its 4f moments and levels are left out unless a method treats that shell by name."]}, "notes": ["Ho is calculated as trivalent, with its 4f electrons held in the core, so their moment and levels are left out. Its PAW file is pslibrary's, regenerated by Quantum ESPRESSO 7.5's atomic code with an added f projector that was set by agreement with VASP.", "Holding 4f in the core can leave false steps in formation energy against La and Lu, which keep it in the valence. We haven't measured them in PBE0. A frozen 4f shell overstates the lanthanides' contraction. In our r²SCAN tests against measured cells, insulators' volumes were typically 2% too large with Pr or Nd and 1 to 2% too small with Dy to Tm, against 0.5% too large with Y, La or Lu."], "structure": {"cell": {"a": 12.095, "b": 5.628, "c": 7.118}, "sites": [["Ba", "4c", 0.0955, 0.25, 0.0691], ["Ho", "4c", 0.2122, 0.25, 0.6151], ["Ho", "4c", 0.4262, 0.25, 0.8963], ["Cu", "4c", 0.3398, 0.25, 0.2848], ["O", "4c", 0.4001, 0.25, 0.5822], ["O", "8d", 0.0683, 0.5064, 0.6626], ["O", "8d", 0.2279, 0.0041, 0.3558]], "relaxed_in": "PBE0", "starting_structure": "a measured one from the Crystallography Open Database", "before_relaxation": {"space_group": "Pnma", "cell": {"a": 12.182, "b": 5.663, "c": 7.134}, "sites": [["Ba", "4c", 0.0952, 0.25, 0.0696], ["Ho", "4c", 0.2116, 0.25, 0.6162], ["Ho", "4c", 0.426, 0.25, 0.8957], ["Cu", "4c", 0.3405, 0.25, 0.287], ["O", "4c", 0.3996, 0.25, 0.5806], ["O", "8d", 0.0672, 0.5073, 0.666], ["O", "8d", 0.2278, 0.004, 0.3562]]}}, "values": {"volume_Å3_per_atom": 13.46, "density_g_per_cm3": 8.37, "band_gap_eV": 4.55, "least_direct_gap_eV": 4.55, "magnetic_order_without_4f_moments": "antiferromagnetic", "net_spin_moment_without_4f_moments_μB_per_formula_unit": 0.0, "largest_atomic_spin_moment_without_4f_moments_μB": 0.71}, "measured": ["Measured at an unlisted temperature: a = 12.182 Å, b = 5.663 Å and c = 7.134 Å (Salinas-Sanchez et al., Journal of Solid State Chemistry, 1992; COD 1006052). The relaxed volume is 1.6% smaller. In the measured cell, the relaxed fractional coordinates put every atom within 0.03 Å of its measured place."], "notes_on_the_results": {"notes": ["Relaxed BaHo₂CuO₅: space group Pnma, 36 atoms in the primitive cell, 13.46 Å³ per atom, 8.37 g/cm³", "Neighbours: Ba has 11 O at 2.60 to 3.25 Å and 2 Cu at 3.26 and 3.33 Å. Ho1 has 7 O at 2.28 to 2.35 Å. Ho2 has 7 O at 2.26 to 2.37 Å and 1 Cu at 2.96 Å. Cu has 5 O (2 at 1.97, 2 at 2.00 and 1 at 2.24 Å) and 2 Ho at 2.81 and 2.96 Å [CuO₅ square pyramid]. O1 has 1 Cu at 2.24 Å, 2 Ho at 2.26 and 2.28 Å and 3 Ba (1 at 2.60 and 2 at 2.82 Å). O2 and O3 have 1 Cu at 1.97 to 2.00 Å, 3 Ho at 2.28 to 2.37 Å and 2 Ba at 2.94 to 3.25 Å. The shortest Ho–Ho distance is 3.27 Å, Ba–Ho 3.53 Å and Ba–Ba 3.77 Å.", "Formation energy: −2.878 eV per atom, from bcc Ba (space group Im-3m), hcp Ho (space group P6_3/mmc, with weak ferrimagnetic 5d moments in PBE0), fcc Cu (space group Fm-3m) and O₂ molecules.", "Magnetism: antiferromagnetic, with no net moment. Spins are opposed in half of the Cu–Cu pairs at 5.03 Å and in all at 5.63 Å. The spins form alternating (011) layers, 4.4 Å apart. The moments within atomic spheres, whose radii are about 0.4 of each atom's shortest bond and so grow with it, are Cu ±0.71, O2 ±0.07, O3 ±0.07 μB. Ho's 4f moment is left out, since its 4f electrons are held in the core. r²SCAN searched the magnetic orders from 14 collinear starts, and its best with opposed spins was then relaxed in PBE0, as were parallel spins. In PBE0 it lies 7.1 meV per Cu below them. The hybrid's coarser k-mesh shifts r²SCAN's own difference between the two by 8 meV per Cu, and may shift the hybrid's by much of that. So that difference isn't given as the energy between orders. In r²SCAN itself, the best order with opposed spins lies 10.5 meV per Cu below parallel spins.", "r²SCAN had relaxed the crystal to 13.46 Å³ per atom.", "Band gap (PBE0): 4.55 eV, direct. That is in the zone of the magnetic cell, which is twice as large as the crystal's primitive cell and folds its bands. On this structure r²SCAN's gap is 1.60 eV, and direct."]}, "run_times": {"this_calculation": ["The learned potential PET-OMat, first guess at the structure, which DFT may not use (36 atoms): 11 s on 4 vCPUs (AMD EPYC).", "Our DFT code, r²SCAN single point, 25 runs (spin-polarised): from 10 s (36 atoms, 24 k-points) to 2.3 min (72 atoms, 48 k-points) on 16 vCPUs, summing to 13 min.", "Our DFT code, r²SCAN single point, 2 runs (36 atoms): 15 s (24 k-points, light settings) and 15 s (6 k-points, spin-polarised) on 4 vCPUs.", "Our DFT code, r²SCAN relaxation (36 atoms, 40 k-points, spin-polarised, 5 steps): 33 s on 16 vCPUs (AMD EPYC).", "Our DFT code, PBE0 single point, 2 runs (72 atoms, 3 k-points, spin-polarised): 6.4 to 8.3 min each on 32 vCPUs.", "Our DFT code, PBE0 single point, 2 runs (36 atoms, 6 k-points, spin-polarised): 4.3 to 4.5 min each on 16 vCPUs.", "Our DFT code, PBEsol+U single point, 2 runs (72 atoms, 4 k-points, spin-polarised): 54 s to 1.9 min each on 16 vCPUs (Intel Xeon).", "Our DFT code, PBEsol+U single point, 2 runs (36 atoms, 6 k-points, spin-polarised): 24 to 31 s each on 4 vCPUs (Intel Xeon).", "Our DFT code, PBEsol+U search for the lowest filling of the orbitals, 2 runs (spin-polarised, light settings): 20 s (36 atoms, 6 k-points) and 56 s (72 atoms, 4 k-points) on 4 vCPUs (Intel Xeon).", "Our DFT code, PBE0 relaxation (72 atoms, 3 k-points, spin-polarised, 7 steps): 36 min on 32 vCPUs (Intel Xeon).", "Our DFT code, PBE0 relaxation (36 atoms, 6 k-points, spin-polarised, 6 steps): 13 min on 16 vCPUs (Intel Xeon).", "Our DFT code, r²SCAN single point with band energies, 3 runs (72 atoms, 48 k-points, spin-polarised): from 93 s (bands at 22 k-points) to 3.7 min (bands at 24 k-points) on 16 vCPUs (AMD EPYC), summing to 8.6 min.", "Our DFT code, PBE0 single point with band energies (72 atoms, 4 k-points, bands at 3 k-points, spin-polarised): 19 min on 32 vCPUs (Intel Xeon).", "Together these used 50 vCPU-hours."]}}